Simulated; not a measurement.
{"formula": "Ba5Fe4S11", "space_group": "Pmn2_1", "property": "surface energy and band edges", "of": {"face": "(1 0 0)", "termination": "S, with Ba at 0.11 Å and BaS at 0.50 Å beneath it as cut"}, "method": {"name": "r²SCAN+rVV10 on a slab, with HSE06 for the band edges that are marked so", "program": "dft", "known_error": "Magnets with a gap are untested, and on ten faces of other crystals ionisation energies were on average 0.8 eV too low in r²SCAN and 0.4 eV off in HSE06, and up to 1.7 and 1.1 too low."}, "notes": ["The slab was started in the crystal's magnetic order, and no other was tried at the face.", "The band edges are the crystal's own, and leave out the face's states in the gap.", "The moments are sizes, for each element's outermost atoms, however deep those lie. Each is within a sphere whose radius is about 0.4 of its atom's shortest bond, so a change in that bond at the face changes the value by that alone.", "The cut breaks 18.7 Ba–S (3.12 to 3.66 Å) bonds per nm², for the two new faces together.", "The slab's atoms weren't shaken in DFT, so any distortion that orders the orbitals at the face may have been missed. In our tests with a U on six faces whose ions have a choice of orbitals, shaking lowered two surface energies, by 12 and 23%.", "The slab is bare and stoichiometric. A learned potential (PET-OMat) chose its cut and starting positions, from which r²SCAN+rVV10 relaxed it, with its middle held. A reconstruction may have been missed.", "The remaining notes are on the crystal's structure and ground state.", "Without a U, the gap in r²SCAN+rVV10 of a compound with moments on an open d shell can be several times too narrow.", "r²SCAN+rVV10 can choose the wrong magnetic order, or give one to a crystal that really has none."], "caution": "The crystal's structure or ground state is in some doubt; see the notes after the results.", "values": {"surface_energy_J_per_m2": 0.62, "ionisation_energy_eV": 4.63, "electron_affinity_eV": 3.61, "ionisation_energy_hse06_eV": 5.22, "electron_affinity_hse06_eV": 3.18, "gap_at_face_eV": 0.87, "filled_surface_states_above_valence_top_eV": 0.15, "tensile_surface_stress_averaged_over_directions_N_per_m": 0.3, "outer_atoms_move_out_from_slab_middle_A": {"S": 0.38}, "moment_within_spheres_of_topmost_atoms_μB": {"Fe": 3.39}, "their_moment_within_spheres_in_the_crystal_μB": {"Fe": 3.38}}, "structure": {"cell": {"a": 16.023, "b": 7.24, "c": 8.852}, "sites": [["Ba", "2a", 0, 0.0283, 0], ["Ba", "4b", 0.1729, 0.5253, 0.241], ["Ba", "4b", 0.196, 0.9792, 0.6231], ["Fe", "2a", 0, 0.0448, 0.3853], ["Fe", "2a", 0, 0.385, 0.546], ["Fe", "4b", 0.117, 0.523, 0.8508], ["S", "2a", 0, 0.0892, 0.6383], ["S", "2a", 0, 0.3389, 0.2976], ["S", "2a", 0, 0.5817, 0.9752], ["S", "4b", 0.1174, 0.9345, 0.2904], ["S", "4b", 0.1184, 0.5402, 0.5957], ["S", "4b", 0.1726, 0.2555, 0.9292], ["S", "4b", 0.2023, 0.7473, 0.9232]], "relaxed_in": "r²SCAN+rVV10", "starting_structure": "a measured one from the Crystallography Open Database", "slab": {"atoms": 160, "thickness_A": 32.0, "surface_cell": {"a": 8.85, "b": 14.48, "gamma": 90.0}}}, "ground_state": {"method": "r²SCAN+rVV10", "program": "dft", "energy_above_hull_meV_per_atom": 0, "magnetic_order": "antiferromagnetic"}, "notes_on_the_results": {"notes": ["Another cut of this face gives 0.61 J/m².", "The remaining notes are on the crystal's structure and ground state.", "A non-collinear magnetic order, of which none was calculated, is likely to be lower.", "In its magnetic order, a distortion shifts atoms by up to 0.03 Å, which is averaged out in the structure that is given."]}, "run_times": {"this_property": ["The learned potential PET-OMat, first guess at the structure, which DFT may not use (80 atoms): 20 s on 4 vCPUs (AMD EPYC).", "The learned potential PET-OMat, screening and relaxations of candidate slabs, 6 runs: from 9 s (at most 96 atoms) to 13 min (at most 200 atoms, 8 faces) on 16 vCPUs, summing to 24 min.", "r²SCAN+rVV10 relaxation in a fixed cell, 2 runs (80 atoms, 4 k-points, spin-polarised, cell with vacuum): 1.7 min (7 steps) and 1.7 min (6 steps) on 16 vCPUs (AMD EPYC).", "r²SCAN+rVV10 relaxation in a fixed cell, 3 runs (160 atoms, spin-polarised, cell with vacuum): from 3.6 min (6 k-points, 5 steps) to 4.4 min (6 k-points, 7 steps) on 32 vCPUs (AMD EPYC), summing to 12 min.", "r²SCAN+rVV10 single point, 11 runs (spin-polarised): from 59 s (80 atoms, 4 k-points, cell with vacuum) to 7.6 min (160 atoms, 4 k-points, cell with vacuum) on 16 vCPUs (AMD EPYC), summing to 31 min.", "r²SCAN+rVV10 single point, 3 runs (240 atoms, spin-polarised, cell with vacuum): from 6.3 min (3 k-points) to 10 min (4 k-points) on 32 vCPUs, summing to 24 min.", "r²SCAN+rVV10 single point with band energies, 3 runs (spin-polarised): from 63 s (80 atoms, 9 k-points, bands at 1 k-point) to 19 min (160 atoms, 8 k-points, bands at 14 k-points, cell with vacuum) on 16 vCPUs (AMD EPYC), summing to 39 min.", "HSE06 single point (80 atoms, 2 k-points, spin-polarised): 1.9 min on 32 vCPUs (AMD EPYC).", "HSE06 single point, 2 runs (80 atoms, 4 k-points, spin-polarised, cell with vacuum): 16 to 17 min each on 16 vCPUs (AMD EPYC).", "r²SCAN+rVV10 single point, out of memory, 3 runs (240 atoms, spin-polarised, cell with vacuum): from 22 s to 24 s (both of those: 16 k-points) on 16 vCPUs, summing to 68 s.", "Together these used 55 vCPU-hours.", "These runs were for 6 cuts of its faces together."]}}